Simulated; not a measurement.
{"formula": "Co3Mn3Ti2O16", "space_group": "Cm", "property": "band gap and magnetic moments under pressure", "method": {"name": "r²SCAN+U (U = 2.3 eV on Co, 1.7 eV on Mn and 1.4 eV on Ti), from cells of slightly less and more volume with the shape and atoms relaxed, at 0 K", "program": "dft", "known_error": "In our tests of r²SCAN on nine mostly stiff crystals without moments, the gap's dE/d ln V was on average 1.0 eV from the measured one and its dE/dP 7 meV per GPa, though a soft crystal's error per GPa can be many times that, and those tests say nothing of a magnet's slopes."}, "notes": ["The remaining notes are on the crystal's structure and ground state.", "In our tests on oxides, the gap in r²SCAN with a U missed measured ones by 0.5 eV on average, and was about as often too wide as too narrow.", "r²SCAN+U can choose the wrong magnetic order, or give one to a crystal that really has none."], "values": {"gap_slope_with_pressure_meV_per_GPa": -11.4, "gap_slope_with_log_volume_eV": 1.72, "least_direct_gap_slope_with_log_volume_eV": 1.66, "log_moment_slope_with_log_volume": 0.68, "hydrostatic_bulk_modulus_GPa": 151}, "structure": {"cell": {"a": 9.737, "b": 5.632, "c": 8.908, "beta": 90.79}, "sites": [["Co", "2a", 0, 0, 0], ["Co", "4b", 0.0842, 0.2517, 0.499], ["Mn", "2a", 0.3361, 0, 0.4967], ["Mn", "4b", 0.2511, 0.2524, 0.9963], ["Ti", "2a", 0.5013, 0, 0.2182], ["Ti", "2a", 0.8363, 0, 0.7162], ["O", "2a", 0.0059, 0, 0.6052], ["O", "2a", 0.1674, 0, 0.3921], ["O", "2a", 0.1669, 0, 0.892], ["O", "2a", 0.3343, 0, 0.111], ["O", "2a", 0.5015, 0, 0.6077], ["O", "2a", 0.6493, 0, 0.3834], ["O", "2a", 0.686, 0, 0.8735], ["O", "2a", 0.8338, 0, 0.1075], ["O", "4b", 0.085, 0.2448, 0.1083], ["O", "4b", 0.2496, 0.2476, 0.609], ["O", "4b", 0.4103, 0.2798, 0.8782], ["O", "4b", 0.4293, 0.2237, 0.3771]], "relaxed_in": "r²SCAN+U (U = 2.3 eV on Co, 1.7 eV on Mn and 1.4 eV on Ti)", "starting_structure": "a calculated one from the Materials Project"}, "ground_state": {"method": "r²SCAN+U", "program": "dft", "energy_above_hull_meV_per_atom": 117, "band_gap_eV": 1.59, "magnetic_order": "antiferromagnetic"}, "notes_on_the_results": {"notes": ["With 2% less and more volume (steps of 0.02 in ln V), and the shape and atoms relaxed, in the same magnetic order, the pressure changes by +3.16 and −2.90 GPa, which is a bulk modulus of 151 GPa. Each 1% of volume changes a by 0.28%, b by 0.27% and c by 0.45%, and the angles too.", "The r²SCAN+U gap changes by −37 meV when squeezed and by +32 meV when stretched, so dE/d ln V is 1.72 eV and dE/dP is −11.4 meV per GPa.", "The least direct gap changes by −34 meV when squeezed and by +33 meV when stretched, so its dE/d ln V is 1.66 eV and its dE/dP is −11.0 meV per GPa.", "The integral of the spin density's size, which is 0.58 μB per atom, changes by −1.27% when squeezed and by +1.43% when stretched, so d ln m/d ln V is 0.68."]}, "run_times": {"this_property": ["r²SCAN+U relaxation in a fixed cell, 7 runs (48 atoms, 90 k-points, spin-polarised): from 3.4 min (3 steps) to 9.4 min (6 steps) on 16 vCPUs, summing to 38 min.", "r²SCAN+U single point with band energies, 3 runs (48 atoms, 90 k-points, spin-polarised): from 73 s (bands at 38 k-points) to 81 s (bands at 37 k-points) on 16 vCPUs (AMD EPYC), summing to 3.9 min.", "Together these used 11 vCPU-hours."]}}